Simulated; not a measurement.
{"formula": "TlBiTe2", "space_group": "R-3m", "property": "point defect", "of": {"defect": "Ni on Bi's site"}, "method": {"name": "DD-RSH-CAM supercell at one k-point, with the atoms held where r²SCAN+rVV10 left them after a search in PBEsol, and corrected for its size", "program": "VASP 6.6.1, with our DFT code for the band gap and the permittivities, and pydefect 0.10.1 for the correction", "known_error": "Only four levels of V to Ni in semiconductors were checked, which were 0.5 eV from measured ones on average and up to 1.2."}, "notes": ["Charges from +3 to −3 were calculated, in a supercell of 48 atoms whose images lie 12.2 Å apart. There, at one mean-value k-point, away from Γ, VASP relaxed 36 defect structures with PBEsol, and then, with r²SCAN+rVV10, the best at each charge that the defect held. A relaxation stops, often at its first step in the second functional, once it is predicted to gain under 4 meV more in the first or 8 meV in the second, and that gain is counted. One that runs out of steps may have up to 50 meV left. The size correction (after Kumagai and Oba) uses a static permittivity of 65 to 114 by axis.", "Where Ni has a partly filled d or f shell, its levels are less sure, since its structures and spins come from semilocal functionals, and a hybrid too can misplace such a shell.", "Only the nearest neighbours are listed, so longer bonds may be left out.", "The remaining notes are on the crystal's structure and ground state.", "Without spin–orbit coupling, the gap in r²SCAN+rVV10 of a compound of Pb, Bi or Po can be far wider than the real one, as it is in PbTe and Bi₂Te₃.", "With spin–orbit coupling a gap in r²SCAN+rVV10 is usually too narrow, so it needn't be nearer the real one than the gap without."], "caution": "Some of these results are doubtful; see the notes after them.", "structure": {"cell": {"a": 4.522, "c": 23.504}, "sites": [["Tl", "3a", 0, 0, 0], ["Bi", "3b", 0, 0, 0.5], ["Te", "6c", 0, 0, 0.242]], "relaxed_in": "r²SCAN+rVV10", "starting_structure": "a calculated one from the Materials Project"}, "values": {"host_band_gap_eV": 0.49, "stable_charges": [0, -1], "further_charges_may_be_stable": true, "transition_levels": [{"charges": "0/-1", "above_valence_band_eV": null, "below_conduction_band_eV": null}]}, "ground_state": {"method": "r²SCAN+rVV10", "program": "our DFT code", "energy_above_hull_meV_per_atom": 0, "magnetic_order": "none"}, "notes_on_the_results": {"notes": ["VASP then ran DD-RSH-CAM on seven of the defect's structures and on the perfect cell, with the atoms held. Those are the states that were stable in r²SCAN or might become so, with any other spin that lay lowest in PBEsol but that neither of the two could hold, and the hybrid hasn't tested any other charge. The valence-band top is the perfect cell's highest level, moved by r²SCAN's step from its k-point to the true top, and the gap of 0.5 eV is DD-RSH-CAM's by our DFT code. Spin–orbit coupling is left out, and may narrow that gap by up to about 1 eV. DD-RSH-CAM's share of exact exchange falls from 100% at short range to 4% at long range, which is the inverse of the crystal's electronic permittivity, and is half way between at 0.4 Å.", "As the Fermi level rises through the gap, the defect's charge goes from 0 to −1. (0/−1) isn't settled: at a charge of 0, a further hole may well be held like the one before it, but this method can't show by how much. It isn't known whether the defect can turn positive.", "Counting from the valence-band top, the study from r²SCAN+rVV10's energies, in HSE06's gap of 0.7 eV, has (0/−1) not settled.", "At a charge of −1, with two unpaired electrons and 93% of the atoms' spin on one Ni, it has 6 Te at 2.81 to 2.84 Å, where Bi had 6 Te at 3.15 Å.", "At a charge of 0, DD-RSH-CAM leaves a force of 1.2 eV/Å, net of any in the perfect cell, on an atom of a localised state that misses being stable by 0.47 eV, so that state might gain up to some tenths of an eV by relaxing.", "These further numbers aren't settled. By DD-RSH-CAM's own states, at +3, +2, +1, 0, −1, −2 and −3, (0/−1) lies 0.47 eV inside the valence band. The energy of so spread a hole depends on the cell. At its one k-point, the perfect crystal's highest filled level lies 0.31 eV below the valence-band top, and the hole gains up to 0.07 eV by exchange with itself."]}, "run_times": {"this_property": ["Our DFT code, r²SCAN DFPT permittivity and Born charges with their ground state (4 atoms, 256 k-points, further k-points of its own for the field's response): 40 s on 16 vCPUs (Intel Xeon).", "Our DFT code, RPA@r²SCAN dielectric matrix at one q-point with its ground state (4 atoms, 4 k-points, 1,246 empty bands, 150 eV screening cutoff): 7 s on 16 vCPUs (AMD EPYC).", "Our DFT code, DD-RSH-CAM single point (4 atoms, 108 k-points): 13 s on 16 vCPUs (AMD EPYC).", "Our DFT code, DD-RSH-CAM's screened stand-in single point with band energies (4 atoms, 108 k-points, bands at 2 k-points): 20 s on 16 vCPUs (AMD EPYC).", "Our DFT code, r²SCAN single point, 2 runs (4 atoms): 7 s (64 k-points) and 10 s (256 k-points) on 4 vCPUs (AMD EPYC).", "Our DFT code, r²SCAN single point with band energies, 3 runs (4 atoms, 196 k-points): from 5 s (bands at 11 k-points) to 15 s (bands at 98 k-points) on 4 vCPUs (AMD EPYC), summing to 27 s.", "Our DFT code, HSE06 single point with band energies (4 atoms, 108 k-points, bands at 2 k-points): 33 s on 16 vCPUs (AMD EPYC).", "Our DFT code, r²SCAN single point with band energies (4 atoms, 196 k-points, bands at 4 k-points): 8 s on 4 vCPUs (Intel Xeon 6975P-C).", "Our DFT code, r²SCAN DFPT Γ-point phonons, permittivity and Born charges with their ground state (4 atoms, 256 k-points, further k-points of its own for the field's response): 3.3 min on 4 vCPUs (Intel Xeon Platinum 8175M).", "pydefect, finite-size charge corrections, 45 runs: 2 to 4 s each on 4 vCPUs, summing to 1.9 min.", "Its runs, timed or not, include those on the perfect crystal, and the semilocal search for the defect's structures."]}}